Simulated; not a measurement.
{"formula": "MgHgSi2P4", "space_group": "I-4", "property": "point defect", "of": {"defect": "La on Hg's site"}, "method": {"name": "HSE06 supercell at one k-point, with the atoms held where r²SCAN left them after a search in PBEsol, and corrected for its size", "program": "VASP 6.6.1, with our DFT code for the band gap and the permittivities, and pydefect 0.10.1 for the correction"}, "notes": ["Charges from +1 to −3 were calculated, in a supercell of 48 atoms whose images lie 10.4 Å apart. There, at one mean-value k-point, away from Γ, VASP relaxed 18 defect structures with PBEsol, and then, with r²SCAN, the best at each charge that the defect held. A relaxation stops, often at its first step in the second functional, once it is predicted to gain under 4 meV more in the first or 8 meV in the second, and that gain is counted. One that runs out of steps may have up to 50 meV left. The size correction (after Kumagai and Oba) uses a static permittivity of 12.2 to 13.0 by axis.", "Only the nearest neighbours are listed, so longer bonds may be left out.", "The remaining notes are on the crystal's structure and ground state.", "The gap in r²SCAN is typically 20 to 30% too narrow, by our tests."], "caution": "Some of these results are doubtful; see the notes after them.", "structure": {"cell": {"a": 5.675, "c": 10.427}, "sites": [["Mg", "2a", 0, 0, 0], ["Hg", "2c", 0, 0.5, 0.25], ["Si", "2b", 0, 0, 0.5], ["Si", "2d", 0, 0.5, 0.75], ["P", "8g", 0.2064, 0.7467, 0.6231]], "relaxed_in": "r²SCAN", "starting_structure": "a calculated one from the Open Quantum Materials Database"}, "values": {"host_band_gap_eV": 2.2, "stable_charges": null, "transition_levels": [{"charges": "+1/0", "above_valence_band_eV": null, "below_conduction_band_eV": null}]}, "ground_state": {"method": "r²SCAN", "program": "our DFT code", "energy_above_hull_meV_per_atom": 0, "magnetic_order": "none"}, "notes_on_the_results": {"notes": ["VASP then ran HSE06 on three of the defect's structures and on the perfect cell, with the atoms held. Those are the states that were stable in r²SCAN or might become so, with any other spin that lay lowest in PBEsol but that neither of the two could hold, and the hybrid hasn't tested any other charge. The valence-band top is the perfect cell's highest level, moved by r²SCAN's step from its k-point to the true top, and the gap of 2.2 eV is HSE06's by our DFT code. These values leave out spin–orbit coupling, which hardly changes the ground state's gap.", "The study in r²SCAN has these doubts. At a charge of 0 the electron settles on La, whose empty 4f levels r²SCAN puts too low, so that charge's energy and levels aren't settled. The hybrid ran only on its structures, so a level beside a charge of 0 isn't settled here either.", "As the Fermi level rises through the gap, the defect's charge seems to go from +1 to 0. (+1/0) isn't settled, and came out 2.00 eV above the valence-band top and 0.19 eV below the conduction-band bottom. No negative state was found to be stable in the gap (though the crossing (0/−1) lies only 0.08 eV inside the conduction band).", "Counting from the valence-band top, the study from r²SCAN's energies, in the same gap, has (+1/0) at 1.97 eV. Not all of that study's levels are settled.", "At a charge of +1, it has 4 P at 2.82 Å, where Hg had 4 P at 2.57 Å. At a charge of 0, with one unpaired electron and 50% of the atoms' spin on one La, it has 4 P at 2.77 to 2.87 Å, where Hg had 4 P at 2.57 Å, and lies 0.6 Å off the site.", "Where La has a partly filled d or f shell, its levels are less sure, since its structures and spins come from semilocal functionals, and a hybrid too can misplace such a shell. At a charge of −1 the extra electrons spread widely from each of the search's usual starting structures that settled in PBEsol, whose conduction band lies too low. So three distorted starting structures were relaxed again at a k-point where that band lies 0.26 eV higher. The lowest structure that kept those electrons localised wasn't the best at that charge back at the usual k-point. A DX centre isn't ruled out."], "on_the_method": {"known_error": "Twenty donors' levels were 0.13 eV from measured ones on average, but the eight deeper than 0.1 eV were 0.3 off and the worst 1.2."}}, "run_times": {"this_property": ["Our DFT code, r²SCAN single point (8 atoms, 4×4×4 k-mesh): 7 s on 4 vCPUs (AMD EPYC).", "Our DFT code, HSE06 single point with band energies (8 atoms, 4×4×4 k-mesh, bands at 6 k-points): 59 s on 16 vCPUs (AMD EPYC).", "Our DFT code, r²SCAN single point with band energies (8 atoms, 5×5×5 k-mesh, bands at 4 k-points): 7 s on 4 vCPUs (AMD EPYC).", "Our DFT code, r²SCAN DFPT Γ-point phonons, permittivity and Born charges with their ground state (8 atoms, 5×5×5 k-mesh, further k-points of its own for the field's response): 32 s on 16 vCPUs (AMD EPYC).", "pydefect, finite-size charge corrections, 24 runs: 2 to 3 s each on 4 vCPUs, summing to 49 s.", "Its runs, timed or not, include those on the perfect crystal, and the semilocal search for the defect's structures."]}}